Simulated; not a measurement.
{"material": "amorphous Ho₀.₉Si₀.₁O₁.₅₅ on GaN", "family": "amorphous insulators on GaN and silicon carbide", "design": {"channel": "GaN", "host": "Ho", "guest": "Si", "share": 0.1, "nitrogen": 0}, "what": "one cell of amorphous Ho₀.₉Si₀.₁O₁.₅₅", "formula": "Ho36O62Si4", "method": "Quenched from the melt with the learned potential PET-MAD, which also gave the vibrations, and relaxed with its cell in r²SCAN (our DFT code). The gap with vibrations is from one snapshot, so its difference from the gap at rest is noisy. A gap is at Γ. It passes over one filled level for every 20 anions, and up to as many empty ones that are spread over fewer than ten atoms. The optical permittivity is from r²SCAN in VASP.", "check_against_measurements": {"summary": "Barriers for holes were compared with 18 photoemission values from three groups, mostly of simple oxides on GaN. A change of insulator within one group's values was 0.63 eV off, against 1.03 eV for predicting no change, but among the metal oxides alone it was hardly better than predicting no change. Barriers for electrons failed the same check (1.6 eV off, no better than no change), and oxynitrides, the interface's own dipole and the other properties are unchecked.", "properties": {"barrier for holes": {"bar": "missed, with an error in a change of 0.63 eV, where 0.5 was allowed and predicting no change gives 1.03", "least_change_taken_as_resolved": "0.65 eV"}}, "failed": {"barrier for electrons": "an error in a change of 1.63 eV, against a bar of 0.50 and 1.60 for predicting no change"}}, "known_limit": "Against 12 measured cases on GaN and SiC, ten of this method's conduction edges were within about 0.8 eV, as often high as low. MgO's was about 3 eV too low, and that of an oxide of Al and Ti 1.5 eV too high. So a change in the barrier for electrons between insulators was no better than predicting none. Where our DFT code holds a lanthanide's 4f shell in the core, it uses pslibrary's PAW files with an added f projector. That projector was set by agreement with VASP, so a repeat in VASP isn't wholly independent.", "caveats": ["The learned potential treated Ho as Y. DFT has Ho with its 4f shell in the core, so the edges leave out any 4f levels.", "By our own rule, a cell is partly crystallised if its cations' strongest Bragg peak is over half a perfect crystal's. Glassy ones have 0.15 to 0.4 of it, and some lie between.", "The hybrid's gaps of these glasses can miss those of real films by about 2 eV either way. Silica's is 9.9 eV against a measured 8.9 (Afanas'ev and Stesmans, 2000), and MgO's barriers on GaN are 2.3 eV for holes and 0.1 for electrons, against a measured 1.2 and 2.8 (Supardan and colleagues, 2019)."], "quench_ps": 13.8, "partly_crystallised": true, "density_g_cm3": 7.891, "optical_permittivity_zz": 3.613, "gap_ev": {"r2scan": 3.995, "hse06": 5.015, "dielectric_dependent_pbe0": 5.992, "dielectric_dependent_pbe0_with_vibrations": 5.95}, "cations": {"Ho": {"anions_around": 6.167, "median_bond_angstrom": 2.265}, "Si": {"anions_around": 4.0, "median_bond_angstrom": 1.633}}, "largest_force_left_ev_angstrom": 0.051, "structure_from_learned_potential": {"lattice_angstrom": [[11.524, 0.0, 0.0], [0.0, 11.524, 0.0], [0.0, 0.0, 11.524]], "sites_fractional": [["Ho", 0.1669, 0.5391, 0.9888], ["O", 0.1241, 0.669, 0.8389], ["Ho", 0.8862, 0.472, 0.0854], ["Si", 0.6621, 0.9453, 0.7043], ["Ho", 0.5363, 0.0146, 0.9667], ["O", 0.6794, 0.7147, 0.53], ["O", 0.715, 0.168, 0.2649], ["Ho", 0.4097, 0.4311, 0.4235], ["O", 0.6367, 0.8809, 0.0548], ["O", 0.607, 0.5873, 0.7369], ["O", 0.8726, 0.6882, 0.3814], ["Ho", 0.2862, 0.7228, 0.3713], ["O", 0.4635, 0.0522, 0.1619], ["O", 0.328, 0.1368, 0.6345], ["O", 0.5439, 0.6105, 0.2371], ["Ho", 0.0706, 0.2321, 0.069], ["Ho", 0.0537, 0.996, 0.3215], ["Ho", 0.5034, 0.7504, 0.105], ["Ho", 0.4184, 0.4886, 0.1559], ["Ho", 0.005, 0.9641, 0.9774], ["O", 0.8729, 0.9125, 0.2899], ["Ho", 0.1804, 0.2173, 0.529], ["O", 0.1553, 0.3788, 0.6335], ["O", 0.7676, 0.3543, 0.9901], ["Ho", 0.0679, 0.315, 0.7896], ["O", 0.0013, 0.3536, 0.2065], ["O", 0.0258, 0.4066, 0.959], ["O", 0.0933, 0.9, 0.1426], ["Si", 0.7955, 0.3165, 0.6266], ["Ho", 0.9574, 0.7549, 0.2006], ["O", 0.6785, 0.2739, 0.6968], ["Ho", 0.4991, 0.1847, 0.7077], ["Ho", 0.7676, 0.8617, 0.4371], ["Ho", 0.7086, 0.5692, 0.3188], ["O", 0.2429, 0.396, 0.1102], ["Si", 0.4969, 0.9693, 0.2767], ["O", 0.4177, 0.5383, 0.5744], ["Ho", 0.0232, 0.7358, 0.4921], ["Ho", 0.7525, 0.7485, 0.9695], ["O", 0.81, 0.6405, 0.1357], ["Ho", 0.8863, 0.2452, 0.3097], ["O", 0.2129, 0.1287, 0.1547], ["O", 0.1904, 0.9544, 0.934], ["Ho", 0.2473, 0.5443, 0.6674], ["O", 0.1812, 0.2183, 0.9043], ["O", 0.8947, 0.2608, 0.709], ["O", 0.8698, 0.8681, 0.0582], ["O", 0.4017, 0.8714, 0.9867], ["Ho", 0.2697, 0.9546, 0.1063], ["Ho", 0.9304, 0.0786, 0.5918], ["O", 0.9867, 0.8558, 0.8241], ["O", 0.4838, 0.3163, 0.2687], ["O", 0.6768, 0.1319, 0.0258], ["O", 0.9486, 0.1433, 0.9328], ["O", 0.062, 0.5884, 0.1506], ["Ho", 0.3363, 0.1776, 0.2841], ["O", 0.4975, 0.3858, 0.022], ["O", 0.1797, 0.6296, 0.5069], ["O", 0.0874, 0.1348, 0.6813], ["Ho", 0.7633, 0.0014, 0.1629], ["Ho", 0.5051, 0.7276, 0.6283], ["O", 0.3795, 0.6673, 0.7662], ["O", 0.2339, 0.0606, 0.4085], ["O", 0.885, 0.6494, 0.8653], ["O", 0.5318, 0.9355, 0.6462], ["O", 0.6114, 0.4439, 0.4359], ["O", 0.4843, 0.2812, 0.5365], ["O", 0.7943, 0.2521, 0.4999], ["Ho", 0.36, 0.9738, 0.5374], ["O", 0.353, 0.6204, 0.0304], ["Ho", 0.2797, 0.799, 0.8528], ["Ho", 0.3489, 0.3057, 0.9275], ["O", 0.9683, 0.6858, 0.6671], ["Ho", 0.7801, 0.2056, 0.8799], ["O", 0.9507, 0.1145, 0.1852], ["Ho", 0.1476, 0.4553, 0.2667], ["O", 0.2498, 0.3226, 0.3789], ["O", 0.7524, 0.9846, 0.6012], ["O", 0.2803, 0.9047, 0.7029], ["Ho", 0.6135, 0.2473, 0.4046], ["O", 0.7879, 0.4562, 0.622], ["O", 0.7661, 0.4052, 0.2356], ["Ho", 0.6434, 0.2955, 0.1209], ["O", 0.6962, 0.8215, 0.7658], ["O", 0.6269, 0.917, 0.2944], ["O", 0.4715, 0.3603, 0.78], ["O", 0.5957, 0.6471, 0.9821], ["Si", 0.9939, 0.7186, 0.8029], ["O", 0.1186, 0.8049, 0.3447], ["O", 0.96, 0.9176, 0.5025], ["Ho", 0.4818, 0.5457, 0.8786], ["O", 0.6497, 0.052, 0.8001], ["O", 0.3972, 0.7957, 0.4941], ["Ho", 0.7771, 0.6428, 0.6798], ["O", 0.4106, 0.13, 0.8715], ["O", 0.0088, 0.1591, 0.4374], ["O", 0.311, 0.548, 0.3042], ["Ho", 0.2321, 0.0696, 0.7878], ["O", 0.2573, 0.4527, 0.8475], ["O", 0.4739, 0.0606, 0.3844], ["Ho", 0.5773, 0.4366, 0.6311], ["O", 0.3984, 0.8641, 0.2527]]}, "structure_after_r2scan": {"lattice_angstrom": [[11.449, -0.056, -0.287], [-0.056, 11.331, 0.324], [-0.287, 0.324, 11.439]], "sites_fractional": [["Ho", 0.1451, 0.5387, 0.9735], ["O", 0.1084, 0.709, 0.8678], ["Ho", 0.8838, 0.4631, 0.0912], ["Si", 0.6461, 0.9802, 0.6913], ["Ho", 0.5381, 0.0142, 0.9618], ["O", 0.6884, 0.706, 0.5408], ["O", 0.7132, 0.1565, 0.2761], ["Ho", 0.4373, 0.445, 0.3926], ["O", 0.6515, 0.8823, 0.0567], ["O", 0.628, 0.5807, 0.7505], ["O", 0.8757, 0.6701, 0.3865], ["Ho", 0.297, 0.7193, 0.3886], ["O", 0.4656, 0.0529, 0.1538], ["O", 0.3192, 0.1484, 0.634], ["O", 0.5429, 0.5975, 0.2545], ["Ho", 0.0598, 0.2256, 0.0744], ["Ho", 0.0518, 0.9881, 0.3324], ["Ho", 0.5247, 0.7691, 0.1383], ["Ho", 0.4126, 0.5111, 0.1312], ["Ho", 0.01, 0.9577, 0.9651], ["O", 0.8739, 0.8949, 0.2866], ["Ho", 0.1713, 0.2173, 0.5233], ["O", 0.1445, 0.3728, 0.6184], ["O", 0.7521, 0.3617, 0.9928], ["Ho", 0.0668, 0.31, 0.781], ["O", 0.0027, 0.3465, 0.2125], ["O", 0.0079, 0.3946, 0.9555], ["O", 0.092, 0.9093, 0.1443], ["Si", 0.7951, 0.3025, 0.631], ["Ho", 0.9655, 0.7522, 0.1978], ["O", 0.6726, 0.2844, 0.7009], ["Ho", 0.4866, 0.2046, 0.7068], ["Ho", 0.7763, 0.8499, 0.4404], ["Ho", 0.7222, 0.5555, 0.3181], ["O", 0.2416, 0.3993, 0.1029], ["Si", 0.4952, 0.9719, 0.2762], ["O", 0.4385, 0.5555, 0.5432], ["Ho", 0.0321, 0.7136, 0.4921], ["Ho", 0.7442, 0.7384, 0.9808], ["O", 0.8076, 0.6345, 0.1375], ["Ho", 0.8828, 0.2388, 0.3234], ["O", 0.2197, 0.1332, 0.1442], ["O", 0.1961, 0.9359, 0.932], ["Ho", 0.2812, 0.5059, 0.6584], ["O", 0.1697, 0.2042, 0.9088], ["O", 0.8889, 0.2355, 0.7212], ["O", 0.8783, 0.8579, 0.0473], ["O", 0.4116, 0.8657, 0.0035], ["Ho", 0.2713, 0.9551, 0.107], ["Ho", 0.9413, 0.0421, 0.6166], ["O", 0.9773, 0.8933, 0.7819], ["O", 0.4914, 0.3089, 0.269], ["O", 0.6706, 0.1347, 0.031], ["O", 0.9307, 0.1283, 0.961], ["O", 0.0534, 0.5844, 0.1362], ["Ho", 0.3331, 0.185, 0.2827], ["O", 0.4867, 0.3869, 0.0197], ["O", 0.1966, 0.6231, 0.5199], ["O", 0.0923, 0.1318, 0.6882], ["Ho", 0.7774, 0.007, 0.159], ["Ho", 0.5127, 0.7252, 0.6327], ["O", 0.3841, 0.6507, 0.7581], ["O", 0.232, 0.0637, 0.4073], ["O", 0.8708, 0.6888, 0.8525], ["O", 0.5459, 0.05, 0.6058], ["O", 0.632, 0.4323, 0.436], ["O", 0.4794, 0.3001, 0.5325], ["O", 0.7879, 0.2399, 0.5071], ["Ho", 0.3668, 0.9902, 0.5418], ["O", 0.3283, 0.616, 0.9949], ["Ho", 0.2993, 0.7827, 0.8661], ["Ho", 0.3297, 0.3079, 0.9329], ["O", 0.9793, 0.6874, 0.6705], ["Ho", 0.7743, 0.2122, 0.8885], ["O", 0.947, 0.1129, 0.2052], ["Ho", 0.1551, 0.4551, 0.2561], ["O", 0.2586, 0.3281, 0.3743], ["O", 0.7571, 0.9709, 0.6068], ["O", 0.3184, 0.9099, 0.7176], ["Ho", 0.6066, 0.219, 0.4223], ["O", 0.809, 0.4456, 0.6233], ["O", 0.7702, 0.3963, 0.2354], ["Ho", 0.6347, 0.2903, 0.1291], ["O", 0.6075, 0.8516, 0.7458], ["O", 0.6213, 0.905, 0.2916], ["O", 0.4417, 0.3877, 0.7611], ["O", 0.5754, 0.6462, 0.0119], ["Si", 0.9885, 0.75, 0.7948], ["O", 0.1225, 0.7935, 0.3468], ["O", 0.9644, 0.8964, 0.504], ["Ho", 0.4983, 0.5409, 0.8773], ["O", 0.6561, 0.0645, 0.8053], ["O", 0.412, 0.8167, 0.4989], ["Ho", 0.7959, 0.6215, 0.6789], ["O", 0.4081, 0.1422, 0.8757], ["O", 0.0023, 0.1395, 0.4519], ["O", 0.3109, 0.5647, 0.2834], ["Ho", 0.2409, 0.0644, 0.7923], ["O", 0.2182, 0.4402, 0.8353], ["O", 0.4736, 0.0636, 0.3776], ["Ho", 0.5858, 0.4475, 0.6175], ["O", 0.3943, 0.8645, 0.2571]]}, "run_times": ["r²SCAN and HSE06 on the channel's crystal in our DFT code (4 atoms): 11 s on 16 vCPUs (Intel Xeon).", "melt, quench and vibrations of the glass with PET-MAD, 6 runs (102 atoms): 1,659 to 2,259 s each on 4 vCPUs (AMD EPYC).", "r²SCAN relaxation of the glass in our DFT code, 6 runs (102 atoms): 188 to 782 s each on 16 vCPUs (AMD EPYC, Intel Xeon).", "levels of the glass in our DFT code, once with HSE06 and twice with dielectric-dependent PBE0, 6 runs (102 atoms): 270 to 829 s each on 16 vCPUs (AMD EPYC, Intel Xeon).", "melt and quench of the insulator on the channel with PET-MAD, 10 runs (279 atoms): 706 to 2,506 s each on 16 vCPUs (AMD EPYC, Intel Xeon).", "r²SCAN relaxation of the stack in our DFT code, 10 runs (369 atoms): 533 to 1,353 s each on 16 vCPUs (AMD EPYC, Intel Xeon)."]}